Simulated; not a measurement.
{"formula": "UO2Br", "space_group": "Cmcm", "property": "magnetic ground state among collinear orders", "method": {"name": "r²SCAN+rVV10", "program": "dft", "known_error": "On compounds of Ce, Yb and the actinides in our tests, it told rightly whether a magnet has a net moment or is an antiferromagnet in 29 of 41, and gave moments to 30 of 43 that have no magnetic order."}, "notes": ["The moments are spins alone, and a site's is that within a sphere whose radius is about 0.4 of its atom's shortest bond.", "A label such as O2 counts that element's sites, in the structure's order.", "The values with spin–orbit coupling rest on a further run, with no atom moved and the spins started along c. All the others leave it out.", "A partly filled 5f shell has several states in r²SCAN, and a calculation can end in one that is up to 0.1 eV per atom above the lowest, with another gap and another ranking of the magnetic orders.", "The moments on uranium are the spins alone, without the orbital moment, which opposes the spin and is usually as large or larger. The real moments on uranium, and their order, may be quite different, or they may vanish.", "r²SCAN puts the filled 5f levels of uranium too high and the empty ones too low, so the real gap may be much wider than r²SCAN's, as it was by 1.5 to 2 eV in our tests of three dioxides.", "With spin–orbit coupling a gap in r²SCAN+rVV10 is usually too narrow, so it needn't be nearer the real one than the gap without."], "caution": "Some of these results are doubtful; see the notes after them.", "structure": {"cell": {"a": 4.114, "b": 20.158, "c": 4.001}, "sites": [["U", "4c", 0, 0.078, 0.25], ["O", "4c", 0, 0.5778, 0.25], ["O", "4c", 0, 0.9641, 0.25], ["Br", "4c", 0, 0.8143, 0.25]], "relaxed_in": "r²SCAN+rVV10", "starting_structure": "a measured one from the Crystallography Open Database"}, "values": {"magnetic_order": "antiferromagnetic", "kind_of_order_is_decided_in_this_method": true, "net_moment_μB_per_formula_unit": 0.0, "site_moments_μB": {"U": [0.87, -0.87], "O2": [0.03, -0.03]}, "with_spin_orbit": {"sizes_of_spin_moments_μB": {"U": 0.79}}, "without_it_on_the_same_k_points": {"sizes_of_spin_moments_μB": {"U": 0.87}}, "list_of_orders_from_another_structure_or_filling": [{"order": "spins opposed in all of the U–U pairs at 3.78 Å, none at 3.95 Å, all at 4.12 Å and half at 7.51 Å", "energy_meV_per_magnetic_atom": -18.4}, {"order": "the ground state's order (spins opposed in half of the U–U pairs at 3.78 Å, all at 3.95 Å, all at 4.12 Å and half at 7.51 Å)", "energy_meV_per_magnetic_atom": -16.1}, {"order": "spins opposed in all of the U–U pairs at 3.78 Å, none at 3.95 Å, none at 4.12 Å and all at 7.51 Å", "energy_meV_per_magnetic_atom": -11.3}, {"order": "spins opposed in all of the U–U pairs at 3.78 Å, none at 3.95 Å, none at 4.12 Å and none at 7.51 Å", "energy_meV_per_magnetic_atom": -11.2}, {"order": "parallel spins", "energy_meV_per_magnetic_atom": 0}]}, "ground_state": {"method": "r²SCAN+rVV10", "program": "dft", "energy_above_hull_meV_per_atom": 0}, "notes_on_the_results": {"notes": ["By their coarse meshes of k-points, the list's energies can be several meV off.", "The runs in the list of orders had another structure, spin state or filling of the orbitals than the ground state, so their energies don't measure the coupling of its spins.", "Spins are opposed in half of the U–U pairs at 3.73 Å and in all at 4.00 Å. The spins form (111) layers 1.0 to 1.9 Å apart, two up and two down. The pairs that O bridges at over 140° are U–O–U at 4.11 Å (180°), all opposed.", "This is the lowest state found from nine collinear starts. The list's distances and energies, per U, are from rougher runs with fewer k-points, on the structure to which parallel spins first relaxed. With the two compared states relaxed and with the full k-points, this state lies 11.2 meV per U below parallel spins. The order that is lowest in the list has no final run to set against this one, so the pattern of the opposed spins is in doubt. The list leaves out further states, from −6.9 up.", "Parallel spins gain 31 meV per U by a distortion that changes the crystal's symmetry, to which an opposed order led, and the comparison allows for that. Much of that gain may come from another filling of the f orbitals, and not from the atoms' moves.", "In its magnetic order, a distortion shifts atoms by up to 0.06 Å, which is averaged out in the structure that is given. Before that averaging, U has 5 O at 2.06 to 2.30 Å."]}}